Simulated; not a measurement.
{"formula": "Sr8CaCu4Re3O24", "space_group": "Pm-3m", "property": "relaxed structure and formation energy", "method": {"name": "r²SCAN", "program": "dft", "known_error": "On oxides and halides in our tests, it missed measured formation enthalpies by 0.07 eV per atom and volumes by 1% on average. Its competing phases and elements may have used any of our builds. Put on one zero, their energies agreed within 0.13 meV per atom in nine of ten, but about one magnetic run in fifty ended in another state."}, "notes": ["A learned potential took the relaxation's first steps, and DFT finished it. No distortion of lower symmetry was looked for, except any that an order of spins or orbitals brings, so the crystal may be unstable against one.", "The values with spin–orbit coupling rest on a further run, with no atom moved and the spins started along c. All the others leave it out.", "The hull is built from a list of measured and predicted phases of these elements, in the same method. Most of those were relaxed by a learned potential and then loosely by DFT, which in a few left the potential's cell as it was.", "In our tests the cohesive energies of 22 transition metals missed by 0.4 eV per atom on average, and a compound carries its elements' errors in proportion.", "A label such as Cu1 counts that element's sites, in the structure's order.", "Our list of phases has no other structure of this formula, so none was compared.", "r²SCAN can choose the wrong magnetic order, or give one to a crystal that really has none."], "caution": "Some of these results are doubtful; see the notes after them.", "values": {"formation_energy_eV_per_atom": -2.257, "energy_above_hull_meV_per_atom": 63, "cohesive_energy_eV_per_atom": 5.33, "band_gap_eV": 0.06, "density_g_per_cm3": 6.33, "volume_Å3_per_atom": 12.71, "magnetic_order": "ferrimagnetic", "kind_of_order_is_decided_in_this_method": true, "net_moment_μB_per_formula_unit": 1.0, "formation_energy_with_spin_orbit_eV_per_atom": -2.252, "band_gap_with_spin_orbit_eV": 0.0, "dimensions_of_bonding": 3, "is_polar": false, "nearest_neighbours_Å": {"Re–O": 1.83, "Cu–O": 1.96, "Ca–O": 2.16, "Sr–O": 2.62}, "neighbours": {"Sr": "12 O (3 at 2.62, 6 at 2.84 and 3 at 3.03 Å) [SrO₁₂ cuboctahedron]", "Ca": "6 O at 2.16 Å [CaO₆ octahedron]", "Cu1": "6 O at 2.03 Å [CuO₆ octahedron]", "Cu2": "6 O (2 at 1.96 and 4 at 2.11 Å) [CuO₆ octahedron]", "Re": "6 O (2 at 1.83 and 4 at 1.88 Å) [ReO₆ octahedron]", "O1": "1 Re at 1.83 Å, 1 Ca at 2.16 Å and 4 Sr at 3.03 Å", "O2": "2 Cu at 1.96 and 2.03 Å (180° apart) and 4 Sr at 2.62 Å", "O3": "1 Re at 1.88 Å, 1 Cu at 2.11 Å (Re–O–Cu 180°) and 4 Sr at 2.84 Å"}, "shortest_distances_of_other_pairs_Å": {"Sr–Cu": 3.2, "Sr–Re": 3.55, "Sr–Sr": 3.69, "Sr–Ca": 3.71, "Ca–Re": 3.99, "Cu–Cu": 3.99, "Cu–Re": 3.99}, "lowest_mixture_of_other_formulas": [{"formula": "Sr5Re2O12", "space_group": "R-3c", "share_of_atoms": 0.713, "formation_energy_eV_per_atom": -2.682, "structure_is_from": "the Materials Project"}, {"formula": "CaCu3O4", "space_group": "Pm-3n", "share_of_atoms": 0.2, "formation_energy_eV_per_atom": -1.402, "structure_is_from": "the Materials Project"}, {"formula": "SrCu2O4", "space_group": "I4_1/a", "share_of_atoms": 0.087, "formation_energy_eV_per_atom": -1.467, "structure_is_by_analogy": true}], "energy_above_that_mixture_meV_per_atom": 63}, "measured": ["Measured at an unlisted temperature: a = 7.971 Å (Takayama-Muromachi et al., Journal of Solid State Chemistry 175, 366, 2003; COD 1533520). The relaxed volume is 0.4% larger. In the measured cell, the relaxed fractional coordinates put every atom within 0.06 Å of its measured place.", "Measured: volume 12.66 Å³/atom (diffraction)."], "structure": {"cell": {"a": 7.982}, "sites": [["Sr", "8g", 0.2687, 0.2687, 0.2687], ["Ca", "1a", 0, 0, 0], ["Cu", "1b", 0.5, 0.5, 0.5], ["Cu", "3c", 0, 0.5, 0.5], ["Re", "3d", 0.5, 0, 0], ["O", "6e", 0.2704, 0, 0], ["O", "6f", 0.2455, 0.5, 0.5], ["O", "12h", 0.2355, 0.5, 0]], "relaxed_in": "r²SCAN", "before_relaxation": {"source": "a measured one from the Crystallography Open Database", "space_group": "Pm-3m", "cell": {"a": 7.971}, "sites": [["Sr", "8g", 0.2699, 0.2699, 0.2699], ["Ca", "1a", 0, 0, 0], ["Cu", "1b", 0.5, 0.5, 0.5], ["Cu", "3c", 0, 0.5, 0.5], ["Re", "3d", 0.5, 0, 0], ["O", "6e", 0.271, 0, 0], ["O", "6f", 0.252, 0.5, 0.5], ["O", "12h", 0.234, 0.5, 0]]}}, "notes_on_the_results": {"notes": ["Through its 12 O, Sr shares faces with 6 Sr, 1 Ca, 4 Cu and 3 Re, and corners with 12 Sr. Through its 6 O, Ca shares faces with 8 Sr, and corners with 6 Re. Through its 6 O, Cu1 shares faces with 8 Sr, and corners with 6 Cu (Cu–O–Cu 180°). Through its 6 O, Cu2 shares faces with 8 Sr, and corners with 2 Cu (Cu–O–Cu 180°) and 4 Re. Through its 6 O, Re shares faces with 8 Sr, and corners with 2 Ca and 4 Cu.", "The formation energy is relative to fcc Sr (ferromagnetic in r²SCAN, unlike the real metal; the moments lower that metal by about 8 meV per Sr atom), fcc Ca, fcc Cu, hcp Re and O₂ molecules.", "The relaxed crystal is itself among the listed phases, one from the Materials Project, and the Materials Project or the COD lists a sample in its space group.", "Whether the band gap is direct is left open, since the calculated cell is nearly 4 copies of a smaller one, whose bands it folds together.", "With spin–orbit coupling any gap is at most 0.03 eV.", "Without a U, the gap in r²SCAN of a compound with moments on an open d shell can be several times too narrow."]}, "run_times": {"relaxation_and_ground_state": ["The learned potential PET-MAD, first guess at the structure, which DFT may not use (40 atoms): 16 s on 4 vCPUs (Intel Xeon).", "r²SCAN single point (40 atoms, 3×3×3 k-mesh, spin-polarised): 40 s on 4 vCPUs (AMD EPYC).", "r²SCAN relaxation, 2 runs (40 atoms, spin-polarised): 18 s (5×5×5 k-mesh, 2 steps) and 29 s (54 k-points, 5 steps) on 16 vCPUs (AMD EPYC).", "r²SCAN single point, 13 runs (spin-polarised): from 10 s to 39 s (both of those: 40 atoms, 54 k-points, light settings) on 16 vCPUs, summing to 4.0 min.", "r²SCAN single point (40 atoms, 54 k-points, light settings): 17 s on 4 vCPUs (AMD EPYC).", "r²SCAN single point with band energies, 3 runs (40 atoms, spin-polarised): from 23 s (54 k-points, bands at 11 k-points) to 52 s (256 k-points, bands at 36 k-points) on 16 vCPUs (AMD EPYC), summing to 1.8 min.", "r²SCAN+SOC single point with band energies (40 atoms, 54 k-points, bands at 11 k-points): 81 s on 16 vCPUs (AMD EPYC).", "Together these used 2.2 vCPU-hours."]}}